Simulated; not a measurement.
{"formula": "Sc4Ru3Al", "space_group": "R-3m", "property": "surface energy and work function", "of": {"face": "(0 0 0 1)", "terminations": ["Al, with Sc at 1.06 Å beneath it as cut", "Sc, with Ru at 0.74 Å beneath it as cut"]}, "method": {"name": "r²SCAN on a slab", "program": "dft", "known_error": "In our r²SCAN tests, work functions were 0.2 eV too low on average and up to 0.7 (37 faces of 16 crystals), and five elements' mean surface energies within 21% of measurement; compounds' are untested."}, "notes": ["The surface stress is rough: in our test on one face of a metal, it went from 0.8 to 1.9 N/m with the mesh and the thickness.", "The cut breaks 22.1 Sc–Al (2.84 to 2.90 Å), 16.6 Ru–Al (3.19 Å), 16.6 Sc–Sc (3.38 Å) and 11.1 Sc–Ru (2.86 Å) bonds per nm², for the two new faces together.", "The slab's two sides differ, so its energy and stress are their means, and any pair of numbers is in the order of the terminations.", "The slab is bare and stoichiometric. A learned potential (PET-OMat) chose its cut and starting positions, from which r²SCAN relaxed it, with its middle held. A reconstruction may have been missed, and no other thickness was tried."], "caution": "The crystal's structure or ground state is in some doubt; see the notes after the results.", "structure": {"cell": {"a": 4.569, "c": 22.464}, "sites": [["Sc", "6c", 0, 0, 0.1197], ["Sc", "6c", 0, 0, 0.371], ["Ru", "3a", 0, 0, 0], ["Ru", "6c", 0, 0, 0.2468], ["Al", "3b", 0, 0, 0.5]], "relaxed_in": "r²SCAN", "starting_structure": "a guess, made by putting other elements into another crystal's structure, and relaxing or resizing it with learned potentials", "slab": {"atoms": 16, "thickness_A": 15.0, "surface_cell": {"a": 4.57, "b": 4.57, "gamma": 120.0}}}, "values": {"mean_surface_energy_J_per_m2": 1.81, "work_function_eV": [3.85, 3.24], "mean_tensile_surface_stress_averaged_over_directions_N_per_m": 1.3, "outer_atoms_move_out_from_slab_middle_A": [{"Al": -0.23}, {"Sc": -0.05}]}, "ground_state": {"method": "r²SCAN", "program": "dft", "energy_above_hull_meV_per_atom": 3, "magnetic_order": "none"}, "notes_on_the_results": {"notes": ["Another cut of this face gives 1.67 J/m².", "The remaining notes are on the crystal's structure and ground state.", "Learned potentials relaxed some other structures of this formula and put them higher, and DFT didn't calculate them, so one may still be lower."]}, "run_times": {"this_property": ["The learned potential PET-OMat, first guess at the structure, which DFT may not use (8 atoms): 7 s on 4 vCPUs (AMD EPYC).", "The learned potential PET-OMat, screening and relaxations of candidate slabs, 3 runs (at most 112 atoms): from 40 s (1 face) to 4.2 min (14 faces) on 16 vCPUs (AMD EPYC), summing to 5.7 min.", "r²SCAN relaxation in a fixed cell, 7 runs (cell with vacuum): from 19 s (16 atoms, 64 k-points, 5 steps) to 6.0 min (48 atoms, 20 k-points, 12 steps) on 16 vCPUs (Intel Xeon), summing to 14 min.", "r²SCAN single point, 10 runs: from 41 s (24 atoms, 84 k-points, cell with vacuum) to 2.9 min (48 atoms, 42 k-points, cell with vacuum) on 16 vCPUs (Intel Xeon), summing to 13 min.", "r²SCAN single point, 3 runs: from 41 s (16 atoms, 144 k-points, cell with vacuum) to 1.8 min (8 atoms, 1,428 k-points) on 4 vCPUs (Intel Xeon), summing to 3.4 min.", "Together these used 9.0 vCPU-hours.", "These runs were for 7 cuts of its faces together."]}}